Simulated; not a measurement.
{"formula": "NaSeO2Cl", "space_group": "P2_1/m", "property": "spin–orbit splittings at the band edges", "method": {"name": "r²SCAN with spin–orbit coupling", "program": "dft", "known_error": "In our tests on 11 semiconductors with no atom heavier than tellurium, r²SCAN's split-off energies were typically 5% under the measured ones (in Carrier and Wei, arXiv:cond-mat/0403409), while its gaps are usually too narrow, and its spin splittings have had only one test against measurement (Sakano et al., arXiv:1205.3005)."}, "notes": ["The bands, and so the gap, were made self-consistent with spin–orbit coupling, with no atom moved.", "The crystal has an inversion, which with time reversal keeps every level twofold, so no band's spins are split.", "Coordinates of k are in the reciprocal axes of the conventional cell.", "The remaining notes are on the crystal's structure and ground state.", "The gap in r²SCAN is typically 20 to 30% too narrow, by our tests."], "values": {"r²SCAN_gap_without_the_coupling_eV": 2.69, "r²SCAN_gap_with_the_coupling_eV": 2.67, "valence_top_at": "Γ", "conduction_bottom_at": "near k = (0.5, 0.36, −0.5)", "valence_spin_splitting_meV": 0, "valence_spin_splitting_coefficient_α_eV_Å": 0, "conduction_spin_splitting_meV": 0, "conduction_spin_splitting_coefficient_α_eV_Å": 0}, "structure": {"cell": {"a": 6.024, "b": 3.979, "c": 7.307, "beta": 104.05}, "sites": [["Na", "2e", 0.2294, 0.25, 0.4652], ["Se", "2e", 0.1333, 0.25, 0.8978], ["Cl", "2e", 0.5624, 0.25, 0.276], ["O", "2e", 0.927, 0.25, 0.046], ["O", "2e", 0.9709, 0.25, 0.6841]], "relaxed_in": "r²SCAN", "starting_structure": "a calculated one from the Alexandria database"}, "ground_state": {"method": "r²SCAN", "program": "dft", "energy_above_hull_meV_per_atom": 63, "magnetic_order": "none"}, "notes_on_the_results": {"notes": ["Without the coupling, neither edge is a threefold level that lies clear of the other bands, so no split-off energy is given."]}, "run_times": {"this_property": ["r²SCAN+SOC single point with band energies (10 atoms, 60 k-points, with a search for the band edges over many further k-points): 10 s on 16 vCPUs (Intel Xeon)."]}}